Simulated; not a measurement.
{"formula": "As2S3", "space_group": "P2_1/c", "property": "relaxed structure and ground state", "method": {"name": "vdW-DF2", "program": "VASP 6.6.1", "in_general": "The crystal is relaxed with density functional theory in VASP, a plane-wave PAW code, using vdW-DF2, a nonlocal van der Waals functional, with spin. DFT starts from a learned potential's guess (PET-MAD or PET-OMat) where that lies near the starting structure, and from the starting structure too where the guess goes far. A few collinear magnetic orders are tried wherever a moment survives, and the relaxation keeps the starting symmetry unless such an order lowers it. All this is at 0 K, for perfectly ordered crystals, without zero-point energy, spin–orbit coupling or a Hubbard U. VASP gives the energies, forces and stresses, and our own optimiser moves the atoms and the cell, with the stress corrected for the finite cutoff."}, "values": {"volume_Å3_per_atom": 27.69, "density_g_per_cm3": 2.95, "formation_energy_eV_per_atom": -0.177, "band_gap_eV": 1.85, "least_direct_gap_eV": 2.02, "magnetic_order": "none"}, "structure": {"cell": {"a": 4.579, "b": 10.212, "c": 12.669, "beta": 110.81}, "sites": [["As", "4e", 0.0903, 0.3149, 0.2336], ["As", "4e", 0.3765, 0.1783, 0.0193], ["S", "4e", 0.0523, 0.7187, 0.1209], ["S", "4e", 0.1725, 0.1129, 0.1583], ["S", "4e", 0.3904, 0.6241, 0.9022]], "relaxed_in": "vdW-DF2", "starting_structure": "a measured one from the Crystallography Open Database", "before_relaxation": {"space_group": "P2_1/c", "cell": {"a": 4.256, "b": 9.577, "c": 12.191, "beta": 109.75}, "sites": [["As", "4e", 0.098, 0.3083, 0.2353], ["As", "4e", 0.374, 0.1788, 0.0132], ["S", "4e", 0.0634, 0.7065, 0.1223], ["S", "4e", 0.1627, 0.1028, 0.1526], ["S", "4e", 0.3934, 0.6213, 0.9015]]}}, "measured": ["Measured at an unlisted temperature: a = 4.256 Å, b = 9.577 Å, c = 12.191 Å and β = 109.75° (Mullen and Nowacki, Zeitschrift für Kristallographie 136, 48, 1972; COD 9008211). The relaxed volume is 18.4% larger. In the measured cell, the relaxed fractional coordinates put every atom within 0.13 Å of its measured place."], "notes_on_the_results": {"notes": ["Relaxed As₂S₃: space group P2_1/c, 20 atoms in the primitive cell, 27.69 Å³ per atom, 2.95 g/cm³", "Neighbours: As1 has 3 S (1 at 2.35, 1 at 2.36 and 1 at 2.37 Å) [AsS₃ trigonal pyramid]. As2 has 3 S (1 at 2.33, 1 at 2.36 and 1 at 2.38 Å) [AsS₃ trigonal pyramid]. S1 has 2 As at 2.37 and 2.38 Å (91° apart). S2 has 2 As at 2.36 Å (102° apart). S3 has 2 As at 2.33 and 2.35 Å (105° apart).", "The strongest bonds, judged by their lengths, form layers, and the shortest contact between those is S–S at 3.44 Å.", "DFT ends in this structure both from the starting structure and from a learned potential's guess.", "Formation energy: −0.177 eV per atom, from grey As (space group R-3m) and orthorhombic S₈ (space group Fddd).", "Magnetism: no moments survive from a start with parallel spins.", "Band gap (vdW-DF2): 1.85 eV, indirect, from the zone-boundary point k = (0.5, 0, 0) to a point near k = (0.1, 0.25, −0.35). The least direct gap is 2.02 eV, at a point near k = (0.02, 0, −0.16). Here k is in the reciprocal axes of the conventional cell."]}, "run_times": {"this_calculation": ["VASP, vdW-DF2 single point, 2 runs (20 atoms, spin-polarised, light settings): 58 s (12 k-points) and 76 s (8 k-points) on 32 vCPUs.", "The learned potential PET-OMat, finite-difference Hessian to precondition DFT's relaxation, 5 runs (20 atoms): 10 to 13 s each on 4 vCPUs (AMD EPYC), summing to 54 s.", "VASP, vdW-DF2 relaxation, 5 runs (20 atoms): from 2.0 min (6 k-points, 4 steps) to 4.8 min (40 k-points, 3 steps) on 32 vCPUs, summing to 18 min.", "VASP, vdW-DF2 single point with band energies (20 atoms, 20 k-points, bands at 164 k-points): 6.5 min on 32 vCPUs (AMD EPYC).", "Together these used 15 vCPU-hours."]}}